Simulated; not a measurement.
{"formula": "Ag2MgSiS4", "space_group": "I-4", "property": "point defect", "of": {"defect": "Al on Si's site"}, "method": {"name": "HSE06 supercell at one k-point, with the atoms held where r²SCAN left them after a search in PBEsol, and corrected for its size", "program": "VASP 6.6.1, with our DFT code for the band gap and the permittivities, and pydefect 0.10.1 for the correction"}, "notes": ["Charges from +1 to −1 were calculated, in a supercell of 48 atoms whose images lie 10.5 Å apart. There, at one mean-value k-point, away from Γ, VASP relaxed nine defect structures with PBEsol, and then, with r²SCAN, the best at each charge that the defect held. A relaxation stops, often at its first step in the second functional, once it is predicted to gain under 4 meV more in the first or 8 meV in the second, and that gain is counted. One that runs out of steps may have up to 50 meV left. The size correction (after Kumagai and Oba) uses a static permittivity of 7.3 to 7.9 by axis.", "This Al has no valence electron left to give once the defect's charge is −1, so at +1 the further holes are on the host's atoms. Only the nearest neighbours are listed, so longer bonds may be left out.", "The remaining notes are on the crystal's structure and ground state.", "r²SCAN puts Cu's and Ag's filled d levels too high, so such a compound's gap is typically 0.6 to 1.1 eV too narrow, and can close."], "caution": "Some of these results are doubtful; see the notes after them.", "structure": {"cell": {"a": 5.714, "c": 10.617}, "sites": [["Ag", "2a", 0, 0, 0], ["Ag", "2c", 0, 0.5, 0.25], ["Mg", "2b", 0, 0, 0.5], ["Si", "2d", 0, 0.5, 0.75], ["S", "8g", 0.2088, 0.276, 0.6348]], "relaxed_in": "r²SCAN", "starting_structure": "a calculated one from the Alexandria database"}, "values": {"host_band_gap_eV": 2.93, "stable_charges": [0, -1], "further_charges_may_be_stable": true, "transition_levels": [{"charges": "0/-1", "above_valence_band_eV": null, "below_conduction_band_eV": null}]}, "ground_state": {"method": "r²SCAN", "program": "our DFT code", "energy_above_hull_meV_per_atom": 6, "magnetic_order": "none"}, "notes_on_the_results": {"notes": ["VASP then ran HSE06 on three of the defect's structures and on the perfect cell, with the atoms held. Those are the states that were stable in r²SCAN or might become so, and the hybrid hasn't tested any other charge. The valence-band top is the perfect cell's highest level, moved by r²SCAN's step from its k-point to the true top, and the gap of 2.9 eV is HSE06's by our DFT code.", "A carrier is widely spread in the hybrid. In so small a cell its exchange with itself and the size correction then make its level too deep, so that isn't settled. In our tests such acceptors came out 0.15 to 0.35 eV deeper than measured.", "A charge of +1 isn't counted, since its last carriers are probably the band's own, which only so small a cell holds near the defect.", "As the Fermi level rises through the gap, the defect's charge seems to go from +1 to 0, then −1. (+1/0) isn't settled, and came out 0.01 eV above the valence-band top and 2.92 eV below the conduction-band bottom. (0/−1) isn't settled, and came out 0.42 eV above the valence-band top and 2.51 eV below the conduction-band bottom.", "Counting from the valence-band top, the study from r²SCAN's energies, in the same gap, has (0/−1) at 0.28 eV.", "At a charge of −1, it has 4 S at 2.24 Å, where Si had 4 S at 2.14 Å. At a charge of 0, with one unpaired electron, it has 4 S at 2.24 Å, where Si had 4 S at 2.14 Å. At a charge of +1, it has 4 S at 2.24 Å, where Si had 4 S at 2.14 Å.", "At a charge of +1 and 0 a carrier has a wide orbital, which in so small a cell gains up to 0.13 eV too much by exchange with itself, so it may be bound that much less.", "HSE06 often makes so wide a gap too narrow, by a few tenths of an eV or, in the widest, by over 2 eV, so levels may lie further from one edge or both than is given, and one just inside the true gap may be missed."], "on_the_method": {"known_error": "Only two deep acceptors' levels were checked, which were 0.06 and 0.13 eV deeper than measured."}}, "run_times": {"this_property": ["Our DFT code, r²SCAN single point (8 atoms, 4×4×4 k-mesh): 7 s on 4 vCPUs (Intel Xeon).", "Our DFT code, HSE06 single point with band energies (8 atoms, 4×4×4 k-mesh, bands at 1 k-point): 26 s on 16 vCPUs (Intel Xeon).", "Our DFT code, r²SCAN single point with band energies (8 atoms, 5×5×5 k-mesh, bands at 4 k-points): 6 s on 4 vCPUs (Intel Xeon).", "Our DFT code, r²SCAN DFPT Γ-point phonons, permittivity and Born charges with their ground state (8 atoms, 5×5×5 k-mesh, further k-points of its own for the field's response): 38 s on 16 vCPUs (Intel Xeon).", "pydefect, finite-size charge corrections, 16 runs: 2 to 3 s each on 4 vCPUs (AMD EPYC), summing to 44 s.", "Its runs, timed or not, include those on the perfect crystal, and the semilocal search for the defect's structures."]}}